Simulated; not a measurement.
{"film": "amorphous In–Ga–Zn oxide (In:Ga:Zn = 5:1:3)", "defect": "one F in place of an O", "series": "F atoms in place of O in amorphous In–Ga–Zn oxide (In:Ga:Zn = 5:1:3), from site to site", "method": "Plane-wave PAW DFT in our DFT code, at the one k-point (¼, ¼, ¼) and at the film's own fixed lattice. r²SCAN found the structures, with the middle of a smooth cutoff at 330 eV in the searches and then at 540 eV. HSE06, DD-PBE0 and HISS are single points at those structures, at 510 eV. DD-PBE0 has 1/ε∞ = 0.255 of exact exchange, by the film's calculated ε∞, and HISS is a double range-separated hybrid. An even number of electrons was relaxed without spin, and then tested for a lower magnetic state in r²SCAN, but not in the hybrids. \"HSE06, relaxed\" is no single point, but has each structure converged again in HSE06. At each charge DFT relaxed starting structures about the site. Where a first round of those gave a form of the wanted sort, with an even number of electrons, a learned potential proposed more. The lowest form of that sort was taken, which needn't be the lowest in the cell. Where hops were searched, it then settled, step by step, into any lower minimum that it reaches with its charge kept, either over less than 0.2 eV or, if that minimum is no hop away, by a way no higher than its lowest hop. The film wasn't annealed about it. At +1 it's the ion F⁻ at the chosen O's site, or within 2.5 Å of it. At −1, r²SCAN searched for a form that traps two further electrons on metals, of which one lies within 4.2 Å of that site or of the ion. Where there is none, or the level (+1/−1) lies over the conduction edge, it's a shallow donor as far as this search shows, and any such trap is at most metastable. Its starts had the ion at or beside its site, so that form and level are for an ion that has had no time to diffuse away. Parting into a neutral vacancy and a distant ion is often lower, and is estimated apart, where both were calculated. That adds the vacancy's formation energy to that of the added ion that is its cell's lowest in r²SCAN, with no interaction or barrier. Charge 0 wasn't searched, since all three traps of one electron that we tested gave it to the band in a larger cell. A formation energy has the Fermi level at the same method's conduction edge, counts F from ½F₂ and O from ½O₂ at rest, and has Kumagai and Oba's correction for a charge's images. A level (q/q′) is the Fermi level at which those charges' lowest forms tie. Unless they say otherwise, levels are counted from the same method's conduction edge in the perfect cell, with its atoms at rest, so a positive one is in the band. The valence edge is that cell's highest filled level, and a level under it means that the holes would rather be in the band. Two charges' forms may lie at different places, and what is calculated from both then includes the energy of that move. The edges are from a 2×2×2 mesh through Γ. Electrons that spread over more than a quarter of the atoms are the band's, and give no value. Atoms' charges and spins, lengths and harmonic wavenumbers are r²SCAN's, the last with all but the defect's own atoms held. A free energy adds the ideal gases, those atoms' modes and an O₂'s spin states, less the chosen O's three modes for each O of the film that those atoms include or replace, and no other change in the film's vibrations or edges. To see whether the glass itself had relaxed, each of r²SCAN's forms was undone and relaxed, which can miss a gain. A form one hop away wasn't, and may include one. It's the end of a hop that was recorded, and others may end lower. In, Ga and Zn count as bonded to O, F or N within 2.65, 2.35 and 2.5 Å, and to Cl within 0.35 more. Two anions are bonded within 2.1 Å, or 2.3 with Cl. A metal's count of O leaves out an added O₂. Its bond to O is broken or made if it passes that length by 0.15 Å on both sides. Coordinates are in Å from the middle of the defect's anions, or from the O that has most of a lone hole, as are a form's distances to the chosen site and to other forms. The film's change leaves out any atom that is added or taken out, with its bonds.", "film's_making": "The film is modelled by 6 cubic, periodic and stoichiometric cells of 168 atoms, with no surface and no hydrogen of their own. A learned potential cooled each from a melt, at 10 K/ps from 1,900 to 700 K, at no pressure. 2 more of this film's cells were dropped for beginning to crystallise. r²SCAN relaxed the cells to zero pressure, though a cube keeps a shear stress of about 1 GPa, and aged them: it put a vacancy (neutral, and +2) or a proton at each O, or a hydride beside each metal atom, relaxed, undid that and relaxed again, and kept any form that was over 0.04 eV lower with no O–O or metal–metal bond. A wider search can still find lower ones. A sputtered or ALD film isn't made so, and its structure may differ.", "known_errors": "At 30 sites of ten such defects in three compositions, r²SCAN's search was repeated with up to twice the starts and other random shakes. Of their 55 forms, 51 kept their energy within 0.05 eV. The other four differed by 0.3 to 0.5 eV (20 to 35% of r²SCAN's mean gap), two each way, so a search can miss a lower form. The two that fell were among the five traps beside F or Cl, so the level (+1/−1) may well be too high, there by 0.15 eV. In cells four times as large, relaxed again in r²SCAN at the lower cutoff and with no new search, 55 formation energies moved by 0.13 eV, and 39 levels by 0.12 (root mean squares; both about 9% of that gap). Those of charged added O, of two holes and of two trapped electrons moved by up to 0.5. At the same structures, 16 r²SCAN levels differed in VASP by 0.04 eV, and 47 formation energies by 0.08 (root mean squares; 3 and 6% of that gap). From each method's conduction edge, 27 two-electron levels of added O, and of N, F or Cl in an O's place, lay on average 0.60 eV higher in r²SCAN than in the RPA with G₀W₀'s edge, and 0.42 higher in HSE06 (20 and 14% of G₀W₀'s gap). DD-PBE0's and HISS's differed from the RPA's by 2 and 4% of it (root mean squares).", "lab_check": "No energy or level of this defect in an amorphous film was compared with a measurement, so those and their trends with composition are unchecked. In crystals, the enthalpies of making ZnF₂ and GaF₃ from their metals' oxides and F₂, with O₂ given off, were compared with measured ones, at 298 K and with r²SCAN's harmonic modes. HSE06's were 2.5% off (0.05 eV for each F; a root mean square), within our bar of 0.2 eV, r²SCAN's and DD-PBE0's 3%, and HISS's 6%. In crystalline In₂O₃ and ZnO, r²SCAN's search found no form that traps further electrons. That agrees with measured films of In₂O₃ and (Mg,Zn)O, in which F is a shallow donor, though most of their F gives no carrier. HSE06's gap of amorphous InGaZnO₄ is 21% under measured ones, and DD-PBE0's and HISS's are 8 to 9% over.", "cell": {"atoms": "In40 Ga8 Zn24 O96", "side_Å": 12.97, "film's_density_g/cm³": 6.31}, "site": "cell 2, site 151 (GaZn2), an O that was chosen at random, apart from its cell's others", "that_O_in_the_perfect_film": {"its_metals_(and_how_many_O_each_has)": "Ga at 1.85 Å (4 O), Zn at 1.94 Å (4 O), Zn at 1.95 Å (4 O)", "Bader_charge_e": -1.31, "electron's_potential_energy_over_the_mean_at_O_eV": -0.36, "atoms_within_3.5_Å_of_it_xyz": "O 0.00 0.00 0.00; Ga 0.61 -1.64 -0.60; Zn 1.00 1.59 -0.46; Zn -1.10 0.22 1.59; In -2.34 -0.78 -1.37; O -0.92 -2.38 -1.34; O 1.50 -2.37 0.91; O -2.15 1.25 -1.66; O -0.85 -1.45 2.60; O 1.93 -1.69 -1.87; O 1.79 2.44 1.09; O 2.51 1.24 -1.78; O -2.72 1.27 1.51; Ga 2.69 -1.14 1.77; O 0.34 2.94 -1.72"}, "cell's_gap_eV": {"r²SCAN": 1.18, "HSE06": 2.23, "DD-PBE0": 2.97, "HISS": 3.12, "HSE06, relaxed": 2.28}, "calculated_static_permittivity_in_the_correction": 14.3, "charges": [{"charge": "+1", "starting_structures": "25", "it_is": "a fluoride ion", "its_anions": [{"atom": "F", "its_metals_(and_how_many_O_each_has)": "Zn at 1.98 Å (3 O), Zn at 2.02 Å (3 O)", "Bader_charge_e": -0.79}], "from_the_chosen_site_Å": 0.24, "film's_change": {"furthest_move": "O by 1.38 Å", "move_over_0.5_Å": "1 O, 2 Zn, 1 Ga and 1 In", "bonds_broken": "1 In–O and 2 Zn–O", "bonds_made": "1 In–O, 1 Ga–O and 1 Zn–O"}, "atoms_within_3.5_Å_xyz": "F 0.00 0.00 0.00; Zn -1.24 0.04 1.55; Zn 0.93 1.66 -0.67; Ga 0.68 -2.53 -0.80; O 1.36 -2.37 0.93; O -2.25 0.99 -1.73; O 1.68 2.33 0.96; O -0.99 -2.50 -1.55; In -2.49 -1.03 -1.56; O -0.98 -1.61 2.50; Zn 0.70 1.95 2.54; Ga 2.58 -1.18 1.66; O 2.39 1.21 -1.93; O -2.81 1.10 1.38; O 1.91 -1.88 -2.01; O -0.05 2.84 -1.80; O 1.74 -0.14 2.91; Ga 1.86 -0.34 -2.91", "its_own_atoms'_wavenumbers_cm⁻¹": [367, 237, 162], "formation_energy_eV": {"r²SCAN": -1.03, "HSE06": -0.92, "DD-PBE0": -0.6, "HISS": -0.59, "HSE06, relaxed": -0.89}, "of_which_the_images'_correction_in_r²SCAN_eV": 0.08, "to_add_for_a_free_energy_eV": {"against": "1 bar of F₂ and 0.2 bar of O₂", "100 °C": -0.07}}, {"charge": "−1", "starting_structures": "41, of which 27 shared their charge with a band, or had no bond to hold it", "it_is": "a fluoride ion, with two electrons trapped near it", "its_anions": [{"atom": "F", "its_metals_(and_how_many_O_each_has)": "Zn at 1.97 Å (3 O), Zn at 1.99 Å (3 O)", "Bader_charge_e": -0.81}], "trapped_electrons": {"of_the_highest_filled_level": "In with 3 O has 19% (and gains 0.63 e), Ga with 3 O has 15% (and gains 0.44 e)", "closest_of_those_metals": "In–Ga at 2.74 Å, against 3.17 in the perfect film"}, "from_the_chosen_site_Å": 0.7, "film's_change": {"furthest_move": "O by 1.00 Å", "move_over_0.5_Å": "2 O", "bonds_broken": "1 In–O", "bonds_made": "1 In–O"}, "atoms_within_3.5_Å_xyz": "F 0.00 0.00 0.00; Zn 0.79 1.52 -0.96; Zn -1.57 -0.08 1.23; Ga -0.12 -2.20 -1.16; O 1.54 2.17 0.66; Zn 0.50 1.75 2.19; O 1.00 -2.66 0.38; Ga 2.21 -1.43 1.18; O 1.48 -0.36 2.52; O -1.26 -1.75 2.12; In -2.59 -1.09 -1.60; O 2.13 0.90 -2.29; O -1.12 0.95 2.96; O 1.29 -2.07 -2.38; O -2.53 0.98 -2.10; O -3.15 0.96 1.04; O -0.05 2.66 -2.26; O 3.43 -0.64 0.01", "its_own_atoms'_wavenumbers_cm⁻¹": [408, 200, 171], "trapped_electrons'_Kohn–Sham_level_from_the_conduction_edge_eV": {"r²SCAN": -0.3, "HSE06": -0.87, "DD-PBE0": -1.56, "HISS": -1.39, "HSE06, relaxed": -0.96}, "formation_energy_eV": {"r²SCAN": 0.88, "HSE06": 0.69, "DD-PBE0": 0.37, "HISS": 0.44, "HSE06, relaxed": 0.64}, "of_which_the_images'_correction_in_r²SCAN_eV": 0.05, "to_add_for_a_free_energy_eV": {"against": "1 bar of F₂ and 0.2 bar of O₂", "100 °C": -0.07}}], "between_the_charges'_forms_in_r²SCAN_Å": {"+1 and −1": 0.5}, "levels_from_the_conduction_edge_eV": {"(+1/−1)": {"r²SCAN": 0.95, "HSE06": 0.81, "DD-PBE0": 0.49, "HISS": 0.51, "HSE06, relaxed": 0.77}}, "stablest_of_these_charges_at_the_conduction_edge,_before_any_hop": {"r²SCAN": "+1", "HSE06": "+1", "DD-PBE0": "+1", "HISS": "+1", "HSE06, relaxed": "+1"}, "those_methods_agree_on_it": true, "formation_energy_of_this_site's_bare_vacancy,_before_any_settling_elsewhere,_by_charge_eV": {"+2": {"r²SCAN": 3.63, "HSE06": 3.74, "DD-PBE0": 4.39, "HISS": 4.75, "HSE06, relaxed": 3.8}, "0": {"r²SCAN": 4.15, "HSE06": 3.99, "DD-PBE0": 4.01, "HISS": 4.45, "HSE06, relaxed": 3.98}}, "energy_of_filling_it_from_½F₂,_with_electrons_at_the_conduction_edge_eV": {"from charge 0 to +1": {"r²SCAN": -5.17, "HSE06": -4.91, "DD-PBE0": -4.61, "HISS": -5.04, "HSE06, relaxed": -4.87}, "from charge +2 to +1": {"r²SCAN": -4.65, "HSE06": -4.66, "DD-PBE0": -5.0, "HISS": -5.34, "HSE06, relaxed": -4.69}}, "if_it_parts_into_that_vacancy_and_a_distant_ion": {"added_ions_compared_in_this_cell": 2, "formation_energy_of_the_lowest_at_−1_eV": {"r²SCAN": -2.86, "HSE06": -2.74, "DD-PBE0": -3.08, "HISS": -3.34, "HSE06, relaxed": -2.76}, "its_sum_with_the_neutral_vacancy's_eV": {"r²SCAN": 1.29, "HSE06": 1.25, "DD-PBE0": 0.93, "HISS": 1.11, "HSE06, relaxed": 1.22}, "that_sum_over_the_searched_form_at_−1_eV": {"r²SCAN": 0.41, "HSE06": 0.56, "DD-PBE0": 0.56, "HISS": 0.67, "HSE06, relaxed": 0.58}, "level_(+1/−1)_with_that_sum,_from_the_conduction_edge_eV": {"r²SCAN": 1.16, "HSE06": 1.09, "DD-PBE0": 0.77, "HISS": 0.85, "HSE06, relaxed": 1.06}}, "notes": ["At charge +1, this is the form into which it settled while its hops were searched, 0.28 eV under the first search's lowest in r²SCAN. ", "At charge −1, in r²SCAN, the highest filled level lies within 0.55 eV of the conduction edge, so in a larger cell the band may take its electrons.", "In r²SCAN, HSE06, DD-PBE0, HISS and relaxed HSE06 it's a shallow donor here, unless the ion can leave its site behind, and this form at −1 is at most metastable."], "note_on_the_runs": "A run of rough relaxations has up to four, with the time of all and the steps of the longest.", "run_times": ["rough r²SCAN relaxations of a search, in our DFT code, 30 runs (168 atoms): 93 to 1,990 s each on 4 vCPUs (AMD EPYC, AMD EPYC 9755, Intel Xeon).", "relaxations with a learned potential, and not DFT (168 atoms): 6 s on one shared H100.", "r²SCAN relaxation and single point, in our DFT code, 4 runs (168 atoms): 217 to 443 s each on 8 vCPUs (AMD EPYC 9755, Intel Xeon).", "single points in HSE06, DD-PBE0, HISS, with the search for lower states, in our DFT code, 3 runs (168 atoms): 40 to 44 s each on one H100.", "HSE06 relaxation and single point, in our DFT code, 3 runs (168 atoms): 22 to 24 s each on one H100.", "r²SCAN force constants by finite differences, in our DFT code, 4 runs (168 atoms): 255 to 355 s each on 8 vCPUs (AMD EPYC, AMD EPYC 9755).", "the molecule F₂ in each method, with its modes, in our DFT code (2 atoms): 210 s on 8 vCPUs (AMD EPYC 9755).", "the molecule O₂ in each method, in our DFT code (2 atoms): 43 s on one H200.", "rough r²SCAN relaxations of a search, in our DFT code (168 atoms): 31 s on 8 vCPUs (AMD EPYC).", "single points in HSE06, DD-PBE0, HISS, with the search for lower states, in our DFT code (168 atoms): 52 s on one H200.", "HSE06 relaxation and single point, in our DFT code (168 atoms): 25 s on one H200.", "single points in r²SCAN, HSE06, DD-PBE0, HISS, with the search for lower states, in our DFT code (168 atoms): 128 s on one H200.", "single points in HSE06, with the search for lower states, in our DFT code (168 atoms): 43 s on one H200."]}